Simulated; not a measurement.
{"formula": "ZnGeAs2", "space_group": "I-42d", "property": "an insulator's quasiparticle gap, as photoemission measures it", "method": {"name": "a repeat of G₀W₀, starting from the crystal as relaxed in r²SCAN", "program": "VASP 6.6.1", "settings": {"start": "r²SCAN"}, "as_run": ["G₀W₀ was repeated only on a coarser k-mesh and with the smaller bases, with no estimate of the repeat's own error. The corrections for finer meshes and for the largest basis are our DFT code's in both results, and are unchecked."], "by_quantity": ["band gap, least direct gap: G₀W₀ from r²SCAN"], "the_first_calculation_in_general": "One step of many-body perturbation theory corrects a starting functional's band edges for screened exchange and correlation. Excitons, phonons and spin–orbit coupling, which usually lower absorption edges, are left out. Started from r²SCAN it averaged 0.1 eV above 24 simple solids' measured gaps, and started from HSE06 0.3, scattering by 0.2. From r²SCAN, shallow filled d levels left gaps too narrow, by 1.4 eV in CuCl and 0.5 in ZnO, probably partly because our basis is incomplete. Our DFT code calculates the quasiparticle levels. Our own scripts extrapolate them in plane waves and k-points, interpolate the corrections onto the crystal's denser bands, and for heavy atoms may estimate spin–orbit coupling from its effect in r²SCAN."}, "notes": ["VASP repeated G₀W₀ from r²SCAN on the ground state's structure, with its own PAW files, on 4 k-points. VASP also repeated the runs that extrapolate the basis, up to a cutoff of 165 eV in the screening, on a coarse mesh. The corrections for finer meshes and higher cutoffs are our DFT code's."], "caution": "Some of these results are doubtful; see the notes after them.", "structure": {"cell": {"a": 5.672, "c": 11.203}, "sites": [["Zn", "4a", 0, 0, 0], ["Ge", "4b", 0, 0, 0.5], ["As", "8d", 0.2509, 0.25, 0.125]], "relaxed_in": "r²SCAN", "starting_structure": "a measured one from the Crystallography Open Database"}, "values": {"band_gap_by_G₀W₀_from_r²SCAN_in_eV": 1.05, "least_direct_gap_by_G₀W₀_from_r²SCAN_in_eV": 1.05, "excess_of_the_least_direct_gap_over_the_band_gap_by_G₀W₀_from_r²SCAN_in_eV": 0}, "notes_on_the_results": {"notes": ["Band gap by G₀W₀: 1.05 eV with VASP's runs in place of those of our DFT code, against 1.02 from our DFT code alone.", "G₀W₀ was repeated only on a coarser k-mesh and with the smaller bases, with no estimate of the repeat's own error. The corrections for finer meshes and for the largest basis are our DFT code's in both results, and are unchecked."]}, "run_times": {"this_calculation": ["VASP, G₀W₀@r²SCAN quasiparticle energies with their ground state, 3 runs (8 atoms, 4 k-points): from 4.0 min (528 bands, 105 eV screening cutoff) to 7.5 min (960 bands, 165 eV screening cutoff) on 16 vCPUs (AMD EPYC), summing to 17 min."]}}